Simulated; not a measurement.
{"material": "monolayer SnO on TiSe₂", "family": "contacts to monolayer semiconductors", "design": {"channel": "SnO", "contact": "TiSe2", "face": null}, "system": "monolayer SnO on TiSe₂", "channel": "SnO", "contact": "TiSe₂", "contact_structure": "1T", "contact_face": "(0001)", "method": "One unstrained sheet on a slab of the contact, relaxed in r²SCAN+rVV10 by our DFT code, with 0.1 eV of Gaussian smearing, from a structure that the learned potential PET-MAD had chosen and relaxed. The free sheet's HSE06 band edges, with spin–orbit shifts from r²SCAN in VASP, are placed by the electrostatic potential at the sheet's innermost atoms. The values are the cells' weighted mean.", "check_against_measurements": {"summary": "Against published spectra of 18 monolayers on clean conductors (such as those of Bruix et al.), hole barriers were 0.20 eV off (root mean square, and 0.64 at worst), and the change from one channel to another 0.13 eV off, while three monolayer transistors' electron barriers (Xing et al. and Liu et al.) were 0.16 to 0.63 eV under the calculated ones. The change from one contact to another is much less sure: in those spectra it was 0.23 eV off, no better than predicting no change (0.20), and in devices, mostly of thicker flakes that were calculated as one sheet, it was 0.34 eV off against 0.42, a gain that rests on one laboratory's series, with only 5 of 14 large calculated changes measured at half their size or more. One more measured contact gave no result, as its relaxation didn't settle. A later comparison, with one spectrum each of MoSSe, WSSe, PtTe₂, phosphorene, arsenene and PbI₂ (such as that of Sakano et al.), was worse: their hole barriers were 0.38 eV off (0.73 for phosphorene), and a change of channel 0.41 eV, against 0.73 for predicting none. Beyond those, only the dichalcogenides of Mo and W, PtSe₂, InSe and GaSe were compared. The other properties, the metallic compounds and most of the other contacts weren't.", "properties": {"electron barrier": {"bar": "missed, with an error of 0.23 eV in a change of contact in spectra, against 0.20 for predicting no change, though it met the bar in devices and, over all the spectra, for a change of channel", "least_change_taken_as_resolved": "0.45 eV"}, "hole barrier": {"bar": "missed, with an error of 0.23 eV in a change of contact in spectra, against 0.20 for predicting no change, though it met the bar in devices and, over all the spectra, for a change of channel", "least_change_taken_as_resolved": "0.45 eV"}}, "failed": {"a barrier's change between two contacts, against spectra": "an error in a change of 0.23 eV, against a bar of 0.40 and 0.20 for predicting no change, though it beat that against devices"}}, "limits": "This is an ideal, clean and static contact to an undoped sheet, unlike a metal that is evaporated straight onto one. The free sheet's edges are moved rigidly, which leaves out the contact's screening of the gap and the mixing of their states. Barriers read from transistors can be far lower. Only pure Fe, Co and Ni have spin, and no charge density wave is looked for, though a contact's free top layer can relax into one. The sheet can shift one thin slab's work function by up to about 0.3 eV.", "definitions": "The electron barrier is the sheet's conduction edge less the Fermi level, and the hole barrier the Fermi level less its valence edge. The spacing is between the two facing planes of atoms. The work of separation parts the two without letting either relax.", "free_sheet": {"structure": "litharge type", "lattice_A": [3.755, 3.755], "ionisation_energy_eV": 6.131, "electron_affinity_eV": 2.143}, "values": {"electron_barrier_eV": 2.988, "hole_barrier_eV": 1.0, "work_function_of_slab_underside_eV": 5.519, "vacuum_level_change_on_adding_sheet_eV": -0.356, "rigid_work_of_separation_J_per_m2": 0.237, "spacing_between_outer_planes_A": 3.527}, "cells": [{"contact_thickness": "2 layers", "contact_strains": [0.038, -0.0012], "area_A2": 169.19, "weight": 0.257, "values": {"electron_barrier_eV": 3.027, "hole_barrier_eV": 0.961, "work_function_of_slab_underside_eV": 5.566, "vacuum_level_change_on_adding_sheet_eV": -0.368, "rigid_work_of_separation_J_per_m2": 0.234, "spacing_between_outer_planes_A": 3.512}, "largest_force_eV_per_A": 0.034, "structure_from_learned_potential": {"cell_A": [[7.51, 7.51, 0.0], [-15.019, 7.51, 0.0], [0.0, 0.0, 29.259]], "symbols": ["Sn", "Sn", "O", "O", "Sn", "Sn", "O", "O", "Sn", "Sn", "O", "O", "Sn", "Sn", "O", "O", "Sn", "Sn", "O", "O", "Sn", "Sn", "O", "O", "Sn", "Sn", "O", "O", "Sn", "Sn", "O", "O", "Sn", "Sn", "O", "O", "Sn", "Sn", "O", "O", "Sn", "Sn", "O", "O", "Sn", "Sn", "O", "O", "Se", "Se", "Se", "Se", "Se", "Se", "Se", "Se", "Se", "Se", "Se", "Se", "Se", "Se", "Se", "Ti", "Ti", "Ti", "Ti", "Ti", "Ti", "Ti", "Ti", "Ti", "Ti", "Ti", "Ti", "Ti", "Ti", "Ti", "Se", "Se", "Se", "Se", "Se", "Se", "Se", "Se", "Se", "Se", "Se", "Se", "Se", "Se", "Se", "Se", "Se", "Se", "Se", "Se", "Se", "Se", "Se", "Se", "Se", "Se", "Se", "Se", "Se", "Se", "Ti", "Ti", "Ti", "Ti", "Ti", "Ti", "Ti", "Ti", "Ti", "Ti", "Ti", "Ti", "Ti", "Ti", "Ti", "Se", "Se", "Se", "Se", "Se", "Se", "Se", "Se", "Se", "Se", "Se", "Se", "Se", "Se", "Se"], "positions_A": [[-10.45, 14.231, 21.761], [-8.605, 16.139, 19.404], [-10.473, 16.126, 20.619], [-8.583, 14.243, 20.578], [-6.754, 10.553, 22.096], [-4.763, 12.295, 19.717], [-6.702, 12.359, 20.801], [-4.828, 10.483, 21.017], [-6.767, 14.299, 21.849], [-4.752, 16.043, 19.518], [-6.706, 16.117, 20.577], [-4.824, 14.235, 20.805], [-6.697, 17.981, 21.765], [-4.803, 19.844, 19.411], [-6.697, 19.858, 20.596], [-4.806, 17.975, 20.619], [-2.948, 10.476, 22.192], [-1.056, 12.361, 19.872], [-2.954, 12.356, 21.02], [-1.064, 10.473, 21.029], [-3.022, 14.283, 22.102], [-0.992, 16.029, 19.779], [-2.938, 16.097, 20.833], [-1.067, 14.227, 21.084], [-2.991, 18.038, 21.884], [-1.001, 19.798, 19.513], [-2.931, 19.852, 20.612], [-1.055, 17.982, 20.824], [0.879, 6.651, 21.87], [2.615, 8.67, 19.531], [0.81, 8.598, 20.829], [2.69, 6.718, 20.596], [0.863, 10.405, 22.113], [2.611, 12.43, 19.785], [0.806, 12.36, 21.084], [2.672, 10.487, 20.842], [0.809, 14.233, 22.259], [2.679, 16.096, 19.867], [0.81, 16.106, 21.078], [2.684, 14.238, 21.085], [4.615, 10.425, 21.893], [6.372, 12.423, 19.531], [4.555, 12.369, 20.841], [6.425, 10.492, 20.625], [4.639, 14.18, 22.109], [6.391, 16.164, 19.732], [4.57, 16.107, 21.02], [6.445, 14.232, 20.824], [0.05, -0.048, 16.059], [2.543, 2.481, 16.049], [-0.947, 3.446, 16.053], [-4.439, 4.44, 16.062], [-7.955, 5.47, 16.084], [-11.474, 6.48, 16.094], [5.031, 4.968, 16.049], [1.543, 5.969, 16.052], [-1.952, 6.955, 16.095], [-5.469, 7.957, 16.084], [-8.977, 8.979, 16.059], [4.065, 8.458, 16.052], [0.556, 9.463, 16.094], [-2.959, 10.471, 16.125], [-6.477, 11.476, 16.094], [0.565, 1.95, 14.549], [3.052, 4.467, 14.527], [-0.451, 5.462, 14.56], [-3.942, 6.46, 14.59], [-7.448, 7.461, 14.57], [-10.958, 8.466, 14.564], [5.568, 6.956, 14.549], [2.053, 7.97, 14.559], [-1.451, 8.972, 14.599], [-4.949, 9.969, 14.61], [-8.456, 10.97, 14.566], [-2.937, 2.945, 14.549], [-6.449, 3.956, 14.589], [-9.957, 4.96, 14.609], [-5.945, 13.465, 14.576], [-1.47, 1.47, 13.051], [1.017, 3.984, 13.053], [-2.48, 4.988, 13.07], [-5.976, 5.977, 13.086], [-9.487, 6.972, 13.087], [-12.985, 7.974, 13.066], [3.526, 6.494, 13.053], [0.012, 7.499, 13.081], [-3.479, 8.492, 13.104], [-6.971, 9.489, 13.087], [-10.484, 10.486, 13.06], [-4.987, 2.481, 13.07], [-0.982, 10.989, 13.104], [-4.471, 11.981, 13.099], [-7.973, 12.986, 13.067], [0.0, 0.0, 9.999], [2.503, 2.503, 9.999], [-1.001, 3.504, 9.999], [-4.506, 4.506, 9.999], [-8.01, 5.507, 9.999], [-11.515, 6.508, 9.999], [5.006, 5.006, 9.999], [1.502, 6.008, 9.999], [-2.003, 7.009, 9.999], [-5.507, 8.01, 9.999], [-9.012, 9.012, 9.999], [4.005, 8.511, 9.999], [0.501, 9.512, 9.999], [-3.004, 10.514, 9.999], [-6.508, 11.515, 9.999], [0.501, 2.003, 8.496], [3.004, 4.506, 8.496], [-0.501, 5.507, 8.496], [-4.005, 6.508, 8.496], [-7.51, 7.51, 8.496], [-11.014, 8.511, 8.496], [5.507, 7.009, 8.496], [2.003, 8.01, 8.496], [-1.502, 9.012, 8.496], [-5.006, 10.013, 8.496], [-8.511, 11.014, 8.496], [-3.004, 3.004, 8.496], [-6.508, 4.005, 8.496], [-10.013, 5.006, 8.496], [-6.008, 13.518, 8.496], [-1.502, 1.502, 7.0], [1.001, 4.005, 7.0], [-2.503, 5.006, 7.0], [-6.008, 6.008, 7.0], [-9.512, 7.009, 7.0], [-13.017, 8.01, 7.0], [3.504, 6.508, 7.0], [0.0, 7.51, 7.0], [-3.504, 8.511, 7.0], [-7.009, 9.512, 7.0], [-10.514, 10.514, 7.0], [-5.006, 2.503, 7.0], [-1.001, 11.014, 7.0], [-4.506, 12.016, 7.0], [-8.01, 13.017, 7.0]]}, "structure_after_dft": {"cell_A": [[7.51, 7.51, 0.0], [-15.019, 7.51, 0.0], [0.0, 0.0, 29.259]], "symbols": ["Sn", "Sn", "O", "O", "Sn", "Sn", "O", "O", "Sn", "Sn", "O", "O", "Sn", "Sn", "O", "O", "Sn", "Sn", "O", "O", "Sn", "Sn", "O", "O", "Sn", "Sn", "O", "O", "Sn", "Sn", "O", "O", "Sn", "Sn", "O", "O", "Sn", "Sn", "O", "O", "Sn", "Sn", "O", "O", "Sn", "Sn", "O", "O", "Se", "Se", "Se", "Se", "Se", "Se", "Se", "Se", "Se", "Se", "Se", "Se", "Se", "Se", "Se", "Ti", "Ti", "Ti", "Ti", "Ti", "Ti", "Ti", "Ti", "Ti", "Ti", "Ti", "Ti", "Ti", "Ti", "Ti", "Se", "Se", "Se", "Se", "Se", "Se", "Se", "Se", "Se", "Se", "Se", "Se", "Se", "Se", "Se", "Se", "Se", "Se", "Se", "Se", "Se", "Se", "Se", "Se", "Se", "Se", "Se", "Se", "Se", "Se", "Ti", "Ti", "Ti", "Ti", "Ti", "Ti", "Ti", "Ti", "Ti", "Ti", "Ti", "Ti", "Ti", "Ti", "Ti", "Se", "Se", "Se", "Se", "Se", "Se", "Se", "Se", "Se", "Se", "Se", "Se", "Se", "Se", "Se"], "positions_A": [[-10.455, 14.226, 21.759], [-8.616, 16.14, 19.412], [-10.479, 16.123, 20.62], [-8.591, 14.247, 20.568], [-6.754, 10.538, 22.002], [-4.778, 12.308, 19.648], [-6.704, 12.368, 20.739], [-4.835, 10.481, 20.908], [-6.757, 14.294, 21.816], [-4.777, 16.062, 19.482], [-6.716, 16.121, 20.557], [-4.828, 14.243, 20.735], [-6.702, 17.978, 21.759], [-4.817, 19.851, 19.418], [-6.7, 19.855, 20.598], [-4.813, 17.971, 20.603], [-2.964, 10.483, 22.107], [-1.071, 12.34, 19.77], [-2.962, 12.354, 20.917], [-1.073, 10.471, 20.951], [-3.006, 14.284, 22.002], [-1.0, 16.041, 19.672], [-2.932, 16.102, 20.731], [-1.073, 14.222, 20.932], [-2.974, 18.02, 21.83], [-1.016, 19.825, 19.481], [-2.931, 19.853, 20.592], [-1.052, 17.983, 20.725], [0.867, 6.663, 21.862], [2.621, 8.659, 19.524], [0.814, 8.6, 20.797], [2.686, 6.712, 20.592], [0.85, 10.431, 22.047], [2.622, 12.422, 19.712], [0.797, 12.357, 20.958], [2.673, 10.495, 20.782], [0.792, 14.236, 22.134], [2.688, 16.099, 19.772], [0.806, 16.103, 20.944], [2.677, 14.237, 20.972], [4.596, 10.442, 21.87], [6.38, 12.418, 19.524], [4.552, 12.373, 20.786], [6.418, 10.491, 20.615], [4.611, 14.193, 22.048], [6.399, 16.152, 19.692], [4.562, 16.107, 20.939], [6.446, 14.233, 20.795], [0.057, -0.059, 16.086], [2.554, 2.472, 16.053], [-0.932, 3.45, 16.068], [-4.448, 4.426, 16.066], [-7.933, 5.477, 16.08], [-11.463, 6.466, 16.103], [5.035, 4.953, 16.054], [1.556, 5.968, 16.063], [-1.96, 6.935, 16.101], [-5.457, 7.952, 16.084], [-8.978, 8.965, 16.046], [4.076, 8.455, 16.068], [0.555, 9.448, 16.1], [-2.94, 10.469, 16.134], [-6.478, 11.451, 16.102], [0.573, 1.979, 14.575], [3.058, 4.502, 14.53], [-0.514, 5.416, 14.57], [-3.918, 6.512, 14.59], [-7.516, 7.439, 14.559], [-10.957, 8.502, 14.559], [5.589, 6.985, 14.576], [1.994, 7.926, 14.57], [-1.412, 9.018, 14.611], [-5.004, 9.927, 14.615], [-8.453, 11.004, 14.567], [-3.002, 2.9, 14.57], [-6.416, 4.014, 14.582], [-10.004, 4.924, 14.622], [-5.925, 13.484, 14.607], [-1.473, 1.456, 13.075], [1.009, 3.969, 13.066], [-2.467, 4.993, 13.08], [-5.986, 5.969, 13.081], [-9.486, 6.973, 13.082], [-12.987, 7.965, 13.086], [3.524, 6.486, 13.067], [0.023, 7.507, 13.09], [-3.485, 8.483, 13.108], [-6.962, 9.496, 13.086], [-10.486, 10.488, 13.061], [-4.971, 2.485, 13.078], [-0.994, 10.975, 13.109], [-4.463, 11.986, 13.115], [-7.965, 12.987, 13.085], [0.0, 0.0, 10.043], [2.503, 2.503, 10.043], [-1.001, 3.504, 10.043], [-4.506, 4.506, 10.043], [-8.01, 5.507, 10.043], [-11.515, 6.508, 10.043], [5.006, 5.006, 10.043], [1.502, 6.008, 10.043], [-2.003, 7.009, 10.043], [-5.507, 8.01, 10.043], [-9.012, 9.012, 10.043], [4.005, 8.511, 10.043], [0.501, 9.512, 10.043], [-3.004, 10.514, 10.043], [-6.508, 11.515, 10.043], [0.501, 2.003, 8.55], [3.004, 4.506, 8.55], [-0.501, 5.507, 8.55], [-4.005, 6.508, 8.55], [-7.51, 7.51, 8.55], [-11.014, 8.511, 8.55], [5.507, 7.009, 8.55], [2.003, 8.01, 8.55], [-1.502, 9.012, 8.55], [-5.006, 10.013, 8.55], [-8.511, 11.014, 8.55], [-3.004, 3.004, 8.55], [-6.508, 4.005, 8.55], [-10.013, 5.006, 8.55], [-6.008, 13.518, 8.55], [-1.502, 1.502, 7.05], [1.001, 4.005, 7.05], [-2.503, 5.006, 7.05], [-6.008, 6.008, 7.05], [-9.512, 7.009, 7.05], [-13.017, 8.01, 7.05], [3.504, 6.508, 7.05], [0.0, 7.51, 7.05], [-3.504, 8.511, 7.05], [-7.009, 9.512, 7.05], [-10.514, 10.514, 7.05], [-5.006, 2.503, 7.05], [-1.001, 11.014, 7.05], [-4.506, 12.016, 7.05], [-8.01, 13.017, 7.05]]}}, {"contact_thickness": "2 layers", "contact_strains": [-0.0012, -0.0115], "area_A2": 225.59, "weight": 0.743, "values": {"electron_barrier_eV": 2.975, "hole_barrier_eV": 1.014, "work_function_of_slab_underside_eV": 5.503, "vacuum_level_change_on_adding_sheet_eV": -0.351, "rigid_work_of_separation_J_per_m2": 0.238, "spacing_between_outer_planes_A": 3.533}, "largest_force_eV_per_A": 0.029, "structure_from_learned_potential": {"cell_A": [[-7.51, 7.51, 0.0], [-18.774, -11.265, 0.0], [0.0, 0.0, 29.523]], "symbols": ["Sn", "Sn", "O", "O", "Sn", "Sn", "O", "O", "Sn", "Sn", "O", "O", "Sn", "Sn", "O", "O", "Sn", "Sn", "O", "O", "Sn", "Sn", "O", "O", "Sn", "Sn", "O", "O", "Sn", "Sn", "O", "O", "Sn", "Sn", "O", "O", "Sn", "Sn", "O", "O", "Sn", "Sn", "O", "O", "Sn", "Sn", "O", "O", "Sn", "Sn", "O", "O", "Sn", "Sn", "O", "O", "Sn", "Sn", "O", "O", "Sn", "Sn", "O", "O", "Se", "Se", "Se", "Se", "Se", "Se", "Se", "Se", "Se", "Se", "Se", "Se", "Se", "Se", "Se", "Se", "Se", "Se", "Se", "Se", "Se", "Ti", "Ti", "Ti", "Ti", "Ti", "Ti", "Ti", "Ti", "Ti", "Ti", "Ti", "Ti", "Ti", "Ti", "Ti", "Ti", "Ti", "Ti", "Ti", "Ti", "Ti", "Se", "Se", "Se", "Se", "Se", "Se", "Se", "Se", "Se", "Se", "Se", "Se", "Se", "Se", "Se", "Se", "Se", "Se", "Se", "Se", "Se", "Se", "Se", "Se", "Se", "Se", "Se", "Se", "Se", "Se", "Se", "Se", "Se", "Se", "Se", "Se", "Se", "Se", "Se", "Se", "Se", "Se", "Ti", "Ti", "Ti", "Ti", "Ti", "Ti", "Ti", "Ti", "Ti", "Ti", "Ti", "Ti", "Ti", "Ti", "Ti", "Ti", "Ti", "Ti", "Ti", "Ti", "Ti", "Se", "Se", "Se", "Se", "Se", "Se", "Se", "Se", "Se", "Se", "Se", "Se", "Se", "Se", "Se", "Se", "Se", "Se", "Se", "Se", "Se"], "positions_A": [[-39.74, -5.994, 22.01], [-37.735, -3.993, 19.867], [-39.674, -4.054, 20.948], [-37.817, -5.95, 20.918], [-35.987, -9.741, 22.011], [-33.972, -7.749, 19.87], [-35.937, -7.825, 20.906], [-34.04, -9.684, 20.96], [-36.013, -6.029, 22.202], [-34.015, -4.022, 20.065], [-35.937, -4.074, 21.172], [-34.058, -5.948, 21.169], [-35.984, -2.25, 22.435], [-34.086, -0.324, 20.144], [-35.944, -0.308, 21.372], [-34.067, -2.187, 21.338], [-32.238, -9.768, 22.236], [-30.251, -7.764, 20.101], [-32.175, -7.817, 21.197], [-30.294, -9.698, 21.181], [-32.242, -5.99, 22.44], [-30.323, -4.088, 20.147], [-32.193, -4.062, 21.343], [-30.313, -5.938, 21.373], [-32.167, -2.168, 22.481], [-30.359, -0.376, 19.982], [-32.177, -0.309, 21.27], [-30.303, -2.183, 21.286], [-28.419, -5.933, 22.523], [-26.631, -4.154, 20.024], [-28.438, -4.076, 21.321], [-26.558, -5.953, 21.329], [-28.368, -2.124, 22.357], [-26.627, -0.391, 19.777], [-28.425, -0.313, 21.075], [-26.567, -2.209, 21.079], [-28.353, 1.639, 22.11], [-26.566, 3.429, 19.596], [-28.425, 3.45, 20.829], [-26.55, 1.57, 20.83], [-24.596, -5.891, 22.35], [-22.867, -4.142, 19.77], [-24.684, -4.088, 21.075], [-22.788, -5.945, 21.063], [-24.624, -2.147, 22.139], [-22.868, -0.378, 19.609], [-24.701, -0.334, 20.876], [-22.818, -2.21, 20.87], [-24.649, 1.596, 21.959], [-22.796, 3.457, 19.561], [-24.67, 3.458, 20.755], [-22.822, 1.551, 20.724], [-20.887, -2.158, 21.953], [-19.031, -0.296, 19.558], [-20.941, -0.324, 20.72], [-19.033, -2.172, 20.744], [-20.951, 1.542, 21.91], [-19.008, 3.478, 19.651], [-20.937, 3.438, 20.771], [-19.056, 1.565, 20.779], [-17.158, -2.174, 21.915], [-15.205, -0.228, 19.665], [-17.151, -0.286, 20.753], [-15.276, -2.164, 20.756], [-11.089, -6.083, 16.186], [-14.458, -6.955, 16.155], [-17.829, -7.845, 16.208], [0.032, 0.025, 16.275], [-3.375, -0.903, 16.327], [-6.794, -1.809, 16.345], [-10.204, -2.702, 16.272], [-13.587, -3.585, 16.186], [-16.974, -4.466, 16.169], [-20.356, -5.347, 16.23], [-2.464, 2.517, 16.308], [-5.884, 1.615, 16.364], [-9.31, 0.708, 16.345], [-12.729, -0.203, 16.254], [-16.113, -1.099, 16.177], [-19.478, -1.963, 16.171], [-22.857, -2.818, 16.21], [-4.983, 5.034, 16.31], [-8.404, 4.127, 16.328], [-11.821, 3.193, 16.303], [-15.217, 2.282, 16.254], [-11.603, -4.117, 14.658], [-15.007, -5.013, 14.624], [-18.413, -5.923, 14.658], [-19.297, -9.313, 14.732], [-3.923, 1.055, 14.812], [-7.318, 0.166, 14.828], [-10.716, -0.722, 14.768], [-14.119, -1.623, 14.664], [-17.523, -2.525, 14.619], [-20.917, -3.42, 14.66], [-21.809, -6.816, 14.753], [-6.427, 3.558, 14.814], [-9.824, 2.668, 14.803], [-13.223, 1.774, 14.731], [-16.62, 0.877, 14.66], [-12.502, -7.519, 14.625], [-15.899, -8.414, 14.628], [-24.306, -4.305, 14.738], [-8.927, 6.065, 14.772], [-4.816, -2.34, 14.8], [-8.209, -3.23, 14.769], [-13.032, -5.529, 13.11], [-16.46, -6.443, 13.111], [-19.878, -7.36, 13.184], [-1.989, 0.52, 13.242], [-5.369, -0.36, 13.281], [-8.738, -1.235, 13.258], [-12.127, -2.117, 13.17], [-15.545, -3.035, 13.106], [-18.97, -3.957, 13.116], [-22.373, -4.865, 13.186], [-4.49, 3.013, 13.26], [-7.863, 2.135, 13.282], [-11.243, 1.256, 13.234], [-14.642, 0.371, 13.154], [-18.049, -0.532, 13.105], [-21.455, -1.447, 13.112], [-17.364, -9.863, 13.17], [-6.981, 5.513, 13.243], [-10.374, 4.638, 13.258], [-6.248, -3.739, 13.234], [-9.622, -4.622, 13.169], [-11.086, -6.079, 10.066], [-14.483, -6.973, 10.066], [-17.88, -7.867, 10.066], [0.0, 0.0, 10.066], [-3.397, -0.894, 10.066], [-6.794, -1.788, 10.066], [-10.192, -2.682, 10.066], [-13.589, -3.576, 10.066], [-16.986, -4.47, 10.066], [-20.384, -5.364, 10.066], [-2.503, 2.503, 10.066], [-5.9, 1.609, 10.066], [-9.298, 0.715, 10.066], [-12.695, -0.179, 10.066], [-16.092, -1.073, 10.066], [-19.49, -1.967, 10.066], [-22.887, -2.861, 10.066], [-5.006, 5.006, 10.066], [-8.404, 4.112, 10.066], [-11.801, 3.218, 10.066], [-15.198, 2.324, 10.066], [-11.622, -4.112, 8.53], [-15.02, -5.006, 8.53], [-18.417, -5.9, 8.53], [-19.311, -9.298, 8.53], [-3.934, 1.073, 8.53], [-7.331, 0.179, 8.53], [-10.728, -0.715, 8.53], [-14.126, -1.609, 8.53], [-17.523, -2.503, 8.53], [-20.92, -3.397, 8.53], [-21.814, -6.794, 8.53], [-6.437, 3.576, 8.53], [-9.834, 2.682, 8.53], [-13.232, 1.788, 8.53], [-16.629, 0.894, 8.53], [-12.516, -7.51, 8.53], [-15.914, -8.404, 8.53], [-24.317, -4.291, 8.53], [-8.94, 6.079, 8.53], [-4.828, -2.324, 8.53], [-8.225, -3.218, 8.53], [-13.053, -5.543, 7.0], [-16.45, -6.437, 7.0], [-19.847, -7.331, 7.0], [-1.967, 0.536, 7.0], [-5.364, -0.358, 7.0], [-8.761, -1.252, 7.0], [-12.159, -2.146, 7.0], [-15.556, -3.04, 7.0], [-18.953, -3.934, 7.0], [-22.35, -4.828, 7.0], [-4.47, 3.04, 7.0], [-7.867, 2.146, 7.0], [-11.265, 1.252, 7.0], [-14.662, 0.358, 7.0], [-18.059, -0.536, 7.0], [-21.456, -1.43, 7.0], [-17.344, -9.834, 7.0], [-6.973, 5.543, 7.0], [-10.371, 4.649, 7.0], [-6.258, -3.755, 7.0], [-9.655, -4.649, 7.0]]}, "structure_after_dft": {"cell_A": [[-7.51, 7.51, 0.0], [-18.774, -11.265, 0.0], [0.0, 0.0, 29.523]], "symbols": ["Sn", "Sn", "O", "O", "Sn", "Sn", "O", "O", "Sn", "Sn", "O", "O", "Sn", "Sn", "O", "O", "Sn", "Sn", "O", "O", "Sn", "Sn", "O", "O", "Sn", "Sn", "O", "O", "Sn", "Sn", "O", "O", "Sn", "Sn", "O", "O", "Sn", "Sn", "O", "O", "Sn", "Sn", "O", "O", "Sn", "Sn", "O", "O", "Sn", "Sn", "O", "O", "Sn", "Sn", "O", "O", "Sn", "Sn", "O", "O", "Sn", "Sn", "O", "O", "Se", "Se", "Se", "Se", "Se", "Se", "Se", "Se", "Se", "Se", "Se", "Se", "Se", "Se", "Se", "Se", "Se", "Se", "Se", "Se", "Se", "Ti", "Ti", "Ti", "Ti", "Ti", "Ti", "Ti", "Ti", "Ti", "Ti", "Ti", "Ti", "Ti", "Ti", "Ti", "Ti", "Ti", "Ti", "Ti", "Ti", "Ti", "Se", "Se", "Se", "Se", "Se", "Se", "Se", "Se", "Se", "Se", "Se", "Se", "Se", "Se", "Se", "Se", "Se", "Se", "Se", "Se", "Se", "Se", "Se", "Se", "Se", "Se", "Se", "Se", "Se", "Se", "Se", "Se", "Se", "Se", "Se", "Se", "Se", "Se", "Se", "Se", "Se", "Se", "Ti", "Ti", "Ti", "Ti", "Ti", "Ti", "Ti", "Ti", "Ti", "Ti", "Ti", "Ti", "Ti", "Ti", "Ti", "Ti", "Ti", "Ti", "Ti", "Ti", "Ti", "Se", "Se", "Se", "Se", "Se", "Se", "Se", "Se", "Se", "Se", "Se", "Se", "Se", "Se", "Se", "Se", "Se", "Se", "Se", "Se", "Se"], "positions_A": [[-39.733, -5.987, 22.0], [-37.742, -4.012, 19.832], [-39.658, -4.051, 20.93], [-37.82, -5.966, 20.895], [-35.977, -9.74, 22.0], [-33.987, -7.763, 19.834], [-35.941, -7.841, 20.883], [-34.027, -9.68, 20.939], [-36.001, -6.023, 22.166], [-34.036, -4.041, 19.975], [-35.94, -4.082, 21.112], [-34.063, -5.956, 21.1], [-35.968, -2.226, 22.335], [-34.082, -0.319, 20.022], [-35.94, -0.302, 21.234], [-34.07, -2.186, 21.2], [-32.208, -9.741, 22.189], [-30.257, -7.771, 19.998], [-32.163, -7.812, 21.107], [-30.284, -9.691, 21.09], [-32.22, -5.971, 22.337], [-30.325, -4.077, 20.022], [-32.194, -4.061, 21.208], [-30.31, -5.931, 21.228], [-32.174, -2.168, 22.354], [-30.342, -0.358, 19.899], [-32.177, -0.304, 21.145], [-30.303, -2.178, 21.161], [-28.424, -5.928, 22.393], [-26.622, -4.146, 19.926], [-28.442, -4.073, 21.184], [-26.561, -5.952, 21.2], [-28.38, -2.141, 22.259], [-26.611, -0.384, 19.731], [-28.41, -0.311, 21.002], [-26.563, -2.22, 20.994], [-28.347, 1.632, 22.057], [-26.554, 3.448, 19.577], [-28.407, 3.456, 20.787], [-26.534, 1.578, 20.77], [-24.615, -5.904, 22.256], [-22.85, -4.141, 19.728], [-24.682, -4.1, 20.984], [-22.773, -5.945, 21.003], [-24.638, -2.172, 22.084], [-22.872, -0.378, 19.592], [-24.702, -0.342, 20.849], [-22.819, -2.224, 20.83], [-24.656, 1.596, 21.927], [-22.792, 3.468, 19.558], [-24.663, 3.477, 20.738], [-22.835, 1.549, 20.688], [-20.895, -2.161, 21.926], [-19.032, -0.286, 19.557], [-20.956, -0.328, 20.692], [-19.027, -2.154, 20.729], [-20.97, 1.533, 21.9], [-19.017, 3.465, 19.654], [-20.946, 3.429, 20.77], [-19.066, 1.552, 20.787], [-17.153, -2.158, 21.899], [-15.195, -0.223, 19.661], [-17.137, -0.274, 20.723], [-15.264, -2.152, 20.738], [-11.08, -6.074, 16.217], [-14.457, -6.956, 16.193], [-17.837, -7.861, 16.22], [0.026, 0.018, 16.238], [-3.37, -0.904, 16.278], [-6.782, -1.803, 16.299], [-10.188, -2.687, 16.264], [-13.574, -3.58, 16.217], [-16.968, -4.474, 16.219], [-20.366, -5.357, 16.263], [-2.468, 2.504, 16.289], [-5.887, 1.613, 16.328], [-9.302, 0.718, 16.3], [-12.706, -0.187, 16.246], [-16.097, -1.088, 16.221], [-19.483, -1.958, 16.22], [-22.872, -2.826, 16.223], [-4.996, 5.031, 16.291], [-8.404, 4.131, 16.279], [-11.804, 3.206, 16.257], [-15.198, 2.304, 16.245], [-11.618, -4.105, 14.682], [-15.018, -4.996, 14.666], [-18.424, -5.902, 14.705], [-19.306, -9.289, 14.712], [-3.935, 1.071, 14.777], [-7.334, 0.179, 14.784], [-10.731, -0.71, 14.739], [-14.132, -1.608, 14.695], [-17.534, -2.512, 14.686], [-20.925, -3.401, 14.708], [-21.825, -6.801, 14.758], [-6.442, 3.578, 14.777], [-9.836, 2.689, 14.747], [-13.235, 1.787, 14.712], [-16.631, 0.89, 14.696], [-12.509, -7.505, 14.666], [-15.903, -8.39, 14.654], [-24.313, -4.282, 14.714], [-8.934, 6.089, 14.721], [-4.825, -2.323, 14.748], [-8.223, -3.219, 14.738], [-13.035, -5.535, 13.144], [-16.453, -6.433, 13.147], [-19.862, -7.338, 13.194], [-1.978, 0.536, 13.207], [-5.363, -0.351, 13.24], [-8.741, -1.241, 13.226], [-12.138, -2.132, 13.178], [-15.551, -3.037, 13.153], [-18.958, -3.948, 13.168], [-22.347, -4.852, 13.196], [-4.472, 3.028, 13.24], [-7.851, 2.137, 13.24], [-11.246, 1.25, 13.203], [-14.652, 0.358, 13.171], [-18.046, -0.542, 13.153], [-21.442, -1.444, 13.148], [-17.344, -9.846, 13.165], [-6.963, 5.522, 13.208], [-10.366, 4.643, 13.209], [-6.25, -3.746, 13.202], [-9.633, -4.639, 13.178], [-11.086, -6.079, 10.125], [-14.483, -6.973, 10.125], [-17.88, -7.867, 10.125], [0.0, 0.0, 10.125], [-3.397, -0.894, 10.125], [-6.794, -1.788, 10.125], [-10.192, -2.682, 10.125], [-13.589, -3.576, 10.125], [-16.986, -4.47, 10.125], [-20.384, -5.364, 10.125], [-2.503, 2.503, 10.125], [-5.9, 1.609, 10.125], [-9.298, 0.715, 10.125], [-12.695, -0.179, 10.125], [-16.092, -1.073, 10.125], [-19.49, -1.967, 10.125], [-22.887, -2.861, 10.125], [-5.006, 5.006, 10.125], [-8.404, 4.112, 10.125], [-11.801, 3.218, 10.125], [-15.198, 2.324, 10.125], [-11.622, -4.112, 8.597], [-15.02, -5.006, 8.597], [-18.417, -5.9, 8.597], [-19.311, -9.298, 8.597], [-3.934, 1.073, 8.597], [-7.331, 0.179, 8.597], [-10.728, -0.715, 8.597], [-14.126, -1.609, 8.597], [-17.523, -2.503, 8.597], [-20.92, -3.397, 8.597], [-21.814, -6.794, 8.597], [-6.437, 3.576, 8.597], [-9.834, 2.682, 8.597], [-13.232, 1.788, 8.597], [-16.629, 0.894, 8.597], [-12.516, -7.51, 8.597], [-15.914, -8.404, 8.597], [-24.317, -4.291, 8.597], [-8.94, 6.079, 8.597], [-4.828, -2.324, 8.597], [-8.225, -3.218, 8.597], [-13.053, -5.543, 7.061], [-16.45, -6.437, 7.061], [-19.847, -7.331, 7.061], [-1.967, 0.536, 7.061], [-5.364, -0.358, 7.061], [-8.761, -1.252, 7.061], [-12.159, -2.146, 7.061], [-15.556, -3.04, 7.061], [-18.953, -3.934, 7.061], [-22.35, -4.828, 7.061], [-4.47, 3.04, 7.061], [-7.867, 2.146, 7.061], [-11.265, 1.252, 7.061], [-14.662, 0.358, 7.061], [-18.059, -0.536, 7.061], [-21.456, -1.43, 7.061], [-17.344, -9.834, 7.061], [-6.973, 5.543, 7.061], [-10.371, 4.649, 7.061], [-6.258, -3.755, 7.061], [-9.655, -4.649, 7.061]]}}], "notes_on_the_results": {"notes": ["in the first cell, the contact's top layer has distorted, by up to 0.08 Å, as in a charge density wave that fits this cell or by the sheet's pull, while the slab's bottom was held flat, so the barriers and the step in the vacuum level include any change that this makes in the contact", "in the second cell, the contact's top layer has distorted, by up to 0.07 Å, as in a charge density wave that fits this cell or by the sheet's pull, while the slab's bottom was held flat, so the barriers and the step in the vacuum level include any change that this makes in the contact"]}, "run_times": ["starting structure from the learned potential PET-MAD, 2 runs (138 to 190 atoms): 54 to 81 s each on 16 vCPUs (AMD EPYC).", "r²SCAN+rVV10 relaxation in our DFT code, 2 runs (138 to 190 atoms): 2,084 to 2,225 s each on 60 vCPUs (AMD EPYC).", "r²SCAN+rVV10 single point in our DFT code, 2 runs (138 to 190 atoms): 221 to 367 s each on 60 vCPUs (AMD EPYC).", "r²SCAN+rVV10 single points on the whole and its two parts in our DFT code (138 atoms): 306 s on 60 vCPUs (Intel Xeon).", "r²SCAN+rVV10 single points on the whole and its two parts in our DFT code (190 atoms): 447 s on 60 vCPUs (AMD EPYC)."]}